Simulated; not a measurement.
{"formula": "Ca2TbUO6", "space_group": "R3", "property": "relaxed structure and formation energy", "method": {"name": "r²SCAN+U (U = 1 eV on uranium)", "program": "our DFT code", "known_error": "On oxides and halides of Ce and uranium in our tests, it missed measured formation enthalpies by 0.04 eV per atom on average."}, "notes": ["A learned potential took the relaxation's first steps, and DFT finished it. No distortion of lower symmetry was looked for, except any that an order of spins or orbitals brings, so the crystal may be unstable against one.", "The values with spin–orbit coupling rest on a further run, with no atom moved and the spins started along c. All the others leave it out.", "The hull is built from a list of measured and predicted phases of these elements, in the same method. Most of those were relaxed by a learned potential and then loosely by DFT, which in a few left the potential's cell as it was.", "The energies of the metals with a U, and of O₂, F₂ and Cl₂, each have a shift that is fitted to measured formation enthalpies.", "A label such as Ca1 counts that element's sites, in the structure's order.", "Our list of phases has no other structure of this formula, so none was compared.", "Tb is calculated as trivalent, with its 4f electrons held in the core, so their moment and levels are left out. Its PAW file is pslibrary's, regenerated with an added f projector that was set by agreement with VASP.", "Holding 4f in the core leaves false steps in formation energy from one lanthanide to the next. In our tests against measurement, and relative to La₂O₃, the sesquioxides in plain r²SCAN are bound too weakly by 0.4 eV for each Pr, 0.25 for Nd and 0.1 for Sm, and too strongly by up to 0.1 for Tb to Er and 0.2 for Tm. Gd's and Lu's, with 4f in the valence, are 0.15 and 0.2 too weak on that scale. The steps are smaller in alloys. The energy above the hull mostly cancels these steps. A frozen 4f shell overstates the lanthanides' contraction. In our r²SCAN tests against measured cells, insulators' volumes were typically 2% too large with Pr or Nd and 1 to 2% too small with Dy to Tm, against 0.5% too large with Y, La or Lu. Tb's filled 4f level can really lie above the anions' bands, and narrow the gap greatly. Tb₂O₃'s measured optical gap is 3.8 eV (quoted by Gillen et al., arXiv:1208.0503), while in our test HSE06 gave 5.1 with Tb's 4f shell frozen.", "The moments on uranium are the spins alone, without the orbital moment, which opposes the spin and is usually as large or larger. The real moments on uranium, and their order, may be quite different, or they may vanish.", "Uranium has no stable isotope, so this crystal is radioactive.", "The formation energy isn't corrected for spin–orbit coupling.", "In our tests on UO₂, CeO₂ and CeF₃, the gap in r²SCAN+U was about 1 to 3 eV too narrow (against the measured gaps in Chen and Kaltsoyannis, J. Phys. Chem. C 126, 11426, 2022; Lukens et al., Chemical Science, 2023; and Itoh et al., Journal of Luminescence, 2009).", "With spin–orbit coupling a gap in r²SCAN+U is usually too narrow, so it needn't be nearer the real one than the gap without.", "Its values with spin–orbit coupling are our DFT code's without it, plus the changes that VASP finds in r²SCAN+U, since our DFT code can't add it with our PAW files that hold 4f electrons in the core.", "r²SCAN+U can choose the wrong magnetic order, or give one to a crystal that really has none."], "caution": "Some of these results are doubtful; see the notes after them.", "values": {"formation_energy_eV_per_atom": -3.603, "energy_above_hull_meV_per_atom": 3, "band_gap_eV": 2.76, "gap_is_direct": true, "least_direct_gap_eV": 2.76, "density_g_per_cm3": 6.44, "volume_Å3_per_atom": 14.77, "magnetic_order_without_4f_moments": "ferromagnetic", "kind_of_order_is_decided_in_this_method": false, "net_moment_without_4f_moments_μB_per_formula_unit": 1.0, "band_gap_with_spin_orbit_eV": 2.41, "dimensions_of_bonding": 3, "is_polar": true, "nearest_neighbours_Å": {"U–O": 2.16, "Tb–O": 2.25, "Ca–O": 2.32}, "neighbours": {"Ca1": "6 O (3 at 2.32 and 3 at 2.47 Å) [CaO₆ octahedron, angles 76 to 111°]", "Ca2": "6 O (3 at 2.33 and 3 at 2.50 Å) [CaO₆ octahedron, angles 70 to 111°]", "Tb": "6 O (3 at 2.25 and 3 at 2.34 Å) [TbO₆ octahedron, angles 81 to 101°]", "U": "6 O (3 at 2.16 and 3 at 2.18 Å) [UO₆ octahedron, angles 83 to 99°]", "O1": "1 U at 2.16 Å, 2 Ca at 2.33 and 2.47 Å and 1 Tb at 2.34 Å", "O2": "1 U at 2.18 Å, 1 Tb at 2.25 Å and 2 Ca at 2.32 and 2.50 Å"}, "shortest_distances_of_other_pairs_Å": {"Ca–U": 3.26, "Ca–Tb": 3.28}, "lowest_mixture_of_other_formulas": [{"formula": "Ca2U2O7", "space_group": "P-1", "share_of_atoms": 0.55, "formation_energy_eV_per_atom": -3.559, "structure_is_by_analogy": true}, {"formula": "Tb2O3", "space_group": "Ia-3", "share_of_atoms": 0.25, "formation_energy_eV_per_atom": -3.96, "structure_is_from": "the Materials Project"}, {"formula": "CaO", "space_group": "Fm-3m", "share_of_atoms": 0.2, "formation_energy_eV_per_atom": -3.293, "structure_is_from": "the Materials Project"}], "energy_above_that_mixture_meV_per_atom": 3}, "structure": {"cell": {"a": 5.837, "c": 15.015}, "sites": [["Ca", "3a", 0, 0, 0], ["Ca", "3a", 0, 0, 0.496], ["Tb", "3a", 0, 0, 0.2183], ["U", "3a", 0, 0, 0.7133], ["O", "9b", 0.0547, 0.3482, 0.7823], ["O", "9b", 0.0624, 0.6928, 0.2866]], "relaxed_in": "r²SCAN+U (U = 1 eV on uranium)", "before_relaxation": {"source": "a calculated one from the Alexandria database", "space_group": "R3", "cell": {"a": 5.87, "c": 15.143}, "sites": [["Ca", "3a", 0, 0, 0], ["Ca", "3a", 0, 0, 0.4958], ["Tb", "3a", 0, 0, 0.2183], ["U", "3a", 0, 0, 0.713], ["O", "9b", 0.0552, 0.3463, 0.7826], ["O", "9b", 0.0635, 0.6947, 0.2872]]}}, "notes_on_the_results": {"notes": ["Through its 6 O, Ca1 shares a face with 1 Tb, edges with 3 U, and corners with 6 Ca (Ca–O–Ca 120 to 123°) and 3 Tb. Through its 6 O, Ca2 shares a face with 1 U, edges with 3 Tb, and corners with 6 Ca (Ca–O–Ca 120 to 123°) and 3 U. Through its 6 O, Tb shares a face with 1 Ca, edges with 3 Ca, and corners with 3 Ca and 6 U. Through its 6 O, U shares a face with 1 Ca, edges with 3 Ca, and corners with 3 Ca and 6 Tb.", "The formation energy is relative to fcc Ca, hcp Tb (taken without spin, though weak 5d moments would lower that metal by about 20 meV per atom in r²SCAN with 4f frozen), uranium's fitted energy and O₂'s fitted energy.", "The magnetic order is undecided, since the lowest states are too close to rank with confidence.", "The gap depends on the order: in r²SCAN+U and on the same k-points, another state, with opposed spins and no net moment, has a gap that is 0.09 eV wider.", "Occupations of the f shells' natural orbitals, out of 1 for each spin, with U = 1 eV on uranium: U, majority 0.99, 0.23, 0.22 × 2, 0.08 × 3 and minority 0.17 × 3, 0.08 × 3, 0.00. These 5f orbitals are found without spin–orbit coupling, which would mix them, so the real states are combinations of them.", "The electrons with a U may settle in several states, and this is the lowest that a search found in this cell.", "The band gap is direct, at a point near k = (0, 0, 1.15). Both edges of the gap belong to the majority spin. The valence bands are as high at the zone-boundary point k = (0, 0, 1.5), to within 0.01 eV. Here k is in the reciprocal axes of the conventional cell.", "In VASP's r²SCAN+U, the gap with spin–orbit coupling is 2.39 eV, against 2.73 eV without it. Its band edges weren't searched for again with spin–orbit coupling, so its gap with that may be too wide. VASP's runs for spin–orbit coupling didn't start from its filling of the orbitals, and with a U they may have ended in others."]}, "run_times": {"relaxation_and_ground_state": ["The learned potential PET-OMat, first guess at the structure, which DFT may not use (10 atoms): 9 s on 4 vCPUs (Intel Xeon).", "Our DFT code, r²SCAN+U single point, 7 runs: from 10 s (10 atoms, 4×4×4 k-mesh, light settings) to 47 s (10 atoms, 4×4×4 k-mesh, spin-polarised) on 4 vCPUs (Intel Xeon), summing to 3.1 min.", "Our DFT code, r²SCAN+U single point, 5 runs (spin-polarised): from 15 s (20 atoms, 32 k-points, light settings) to 77 s (20 atoms, 196 k-points) on 16 vCPUs (Intel Xeon), summing to 3.1 min.", "Our DFT code, r²SCAN+U search for the lowest filling of the orbitals, 2 runs (10 atoms, 16 k-points, spin-polarised, light settings): 14 to 16 s each on 4 vCPUs (Intel Xeon).", "Our DFT code, r²SCAN+U relaxation (10 atoms, 4×4×4 k-mesh, spin-polarised, 7 steps): 42 s on 16 vCPUs (Intel Xeon).", "Our DFT code, r²SCAN+U single point with band energies, 2 runs (10 atoms, 392 k-points, spin-polarised): 19 s (bands at 27 k-points) and 31 s (bands at 83 k-points) on 16 vCPUs (Intel Xeon)."]}}